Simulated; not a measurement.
{"what": "the Al 2p XPS line, atom by atom", "series": ["the Al 2p line in this stack, by the atom's bonds and depth, with typical atoms of the commonest and the most unlike bondings"], "stack": "Al₂O₃ on Ga-terminated GaAs(001)", "model": "The clean cell has 257 atoms and is 11.3 × 11.3 Å in the plane. It repeats 18 Å of GaAs and 13 Å of amorphous Al₂O₃, with no vacuum. The cell is a periodic stack of 18 Å of GaAs(001), at its own r²SCAN lattice in the plane, and 13 Å of amorphous Al₂O₃, of about 3.2 g/cm³. The channel's two faces have 31 Ga–O and 2 Ga–H bonds. The film has just enough oxygen to close every shell. The learned potentials NEP89 and PET-MAD melted the film and cooled it over about 140 ps, with restraints that kept the faces' chosen bonds, the layers and a small dipole, and kept it from crystallising. It was chosen from several such quenches for a clean gap and a weak field in the channel, in r²SCAN. r²SCAN made and undid 24 defects in it, to let it settle, and relaxed its atoms and its period. A real interface has many local structures, and this is only one model.", "method": "XPS binding energies by ΔSCF in VASP 6.6.1, with plane waves to 420 eV and PAW potentials, in the screened hybrid HSE06, the meta-GGA r²SCAN and the GGA PBEsol, each self-consistent. A binding energy is the total energy with one core electron taken from one atom, less the ground state's, with the atoms held. The valence electrons relax about the hole. The hole is spherical and has no spin, and the other core electrons are frozen, so there are no multiplets, spin–orbit splittings, satellites or widths. The structures were relaxed beforehand in our DFT code's HSE06. The runs have the one k-point (¼, ¼, ¼). The electron leaves the cell, and the hole's periodic images are removed by this study's own solution of Komsa and Pasquarello's model, with the layers' calculated optical permittivities. That leaves a lone hole at its nearest interface, with the thick layer on each side going on for ever, and with any layer of under 8.5 Å between them as it is. No layer has free carriers. The PAW files are Al_GW, As_GW, Ga_d, H and O. VASP's warning from BRMIX comes once, as a charged cell's run starts from neutral atoms' densities, and is harmless there. Where mixing didn't settle, a run went on by direct minimisation, and any error from FEXCP is that first try's.", "known_errors": "Against measurements, this study's HSE06 values (r²SCAN's at metals) were off on average by 0.32 eV (28.4%) in 55 shifts of atoms at interfaces or defects (with the right sign in 50 of the 51 of 0.3 eV or more), 0.33 eV (12.1%) in 16 shifts between layers (with the right sign in 16 of the 16 of 0.3 eV or more) and 0.42 eV (42% of a typical shift of 1 eV) in 38 lines counted from another element's or from a metal's Fermi level. Our marks are 25% with nine right signs in ten for each of the first two groups, and 0.5 eV for the third. By those, the first misses. Without GeO₂'s values, whose miss led us to change Ge's PAW file, the first group was 0.29 eV (26.6%) off, and the first misses. 49 more measured values have no calculated one. A measured peak's assignment to a bonding is itself often inferred, and some were measured on another shell, as Ga's and Ge's 3d. As a test of the frozen core, HSE06's shifts between gas molecules were set against all-electron ΔSCF in PySCF: Al 2p was, on average over 2 shifts, 0.15 eV (12%) off. In r²SCAN, a cell of twice the area moved six shifts in three clean stacks by up to 0.04 eV (4% of a shift of 1 eV), and a 4 × 4 mesh of k-points by up to 0.01. A shift between two layers includes this model's interface dipole. Its error can only be judged from the band offsets, which have the functional's own error too. In our DFT code's HSE06 its barrier for holes from GaAs into amorphous Al₂O₃, as a mean over its interfaces, is 0.04 eV (1%) under the median of 3 laboratories' measurements, which span 0.7 eV.", "conventions": "A shift is positive where the binding energy is higher, and counts from a layer's mean line in the clean stack: Al 2p from that of the amorphous Al₂O₃. A mean line is that of the layer's regular inner atoms, with their mean initial state and the mean screening of up to three of them. A shift's initial-state part is that of the core's Kohn–Sham level in the ground state, and its final-state part is the rest, which comes from how the hole is screened. Each binding energy is calculated as a difference from the same line in a gas, and put on an absolute scale by the measured Al 2p at 79.33 eV in Al(C₅H₇O₂)₃ (as given in Schaaf, Lawrence Berkeley Laboratory preprint LBL-4176, 1975, on an old scale that is probably about 0.2 eV low). A shift uses no measured value. The valence edge of GaAs is its bulk's, at the layer's middle in the clean stack, in each functional's own bands, and a crystal's includes spin–orbit coupling. Its distance from this cell's last filled level is our DFT code's, with r²SCAN's for PBEsol. A measurement from the Fermi level is higher by that level's height over the edge. An IAO charge is an atom's charge in our DFT code's intrinsic atomic orbitals, in HSE06, without the hole. Atoms keep their numbers in the clean stack. A depth counts from the plane that divides two layers, which an interface's own atoms can lie on either side of. Interface 1 is the upper cation-terminated (001) face of GaAs under Al₂O₃. Interface 2 is the lower cation-terminated (001) face of GaAs under Al₂O₃.", "mean_lines": [{"line": "Al 2p", "layer": "amorphous Al₂O₃", "inner_atoms": 34, "of_which_a_hole_counts_in_the_mean": 3, "shift_eV": "the zero", "Al 2p binding energy from the valence edge of GaAs, eV": {"HSE06": 74.7, "r²SCAN": 74.91, "PBEsol": 75.04}, "standard_deviation_of_their_initial_state_shifts_in_PBEsol_eV": 0.35, "slope_of_the_layer's_initial_state_shifts_along_z_in_PBEsol_eV_per_nm": 0.04, "part of the line that is screening by the other layers, in the continuum model, eV": -0.13}], "atoms_with_a_hole": [{"atom": "Al172", "place": "1.0 Å into the amorphous Al₂O₃ from interface 1", "bonds_angstrom": {"O109": 1.749, "O107": 1.775, "O234": 1.791, "O116": 1.815}, "iao_charge": 1.33, "Al 2p shift, eV": {"HSE06": -0.48, "r²SCAN": -0.51, "PBEsol": -0.47}, "parts_of_PBEsol's_shift_eV": {"initial_state": -0.13, "final_state": -0.34}}, {"atom": "Al201", "place": "2.0 Å into the amorphous Al₂O₃ from interface 1", "bonds_angstrom": {"O112": 1.796, "O222": 1.811, "O237": 1.899, "O227": 1.904, "O113": 1.997, "O251": 2.194}, "iao_charge": 1.27, "Al 2p shift, eV": {"HSE06": -1.02, "r²SCAN": -1.0, "PBEsol": -1.0}, "parts_of_PBEsol's_shift_eV": {"initial_state": -0.67, "final_state": -0.33}}, {"atom": "Al254", "place": "3.4 Å into the amorphous Al₂O₃ from interface 1", "bonds_angstrom": {"O176": 1.807, "O196": 1.857, "O155": 1.863, "O251": 1.898, "O256": 1.93}, "iao_charge": 1.32, "Al 2p shift, eV": {"HSE06": 0.03, "r²SCAN": 0.03, "PBEsol": 0.01}, "parts_of_PBEsol's_shift_eV": {"initial_state": 0.12, "final_state": -0.11}}, {"atom": "Al231", "place": "6.5 Å into the amorphous Al₂O₃ from interface 1", "bonds_angstrom": {"O144": 1.74, "O157": 1.747, "O219": 1.754, "O177": 1.818}, "iao_charge": 1.35, "Al 2p shift, eV": {"HSE06": -0.04, "r²SCAN": -0.05, "PBEsol": -0.04}, "parts_of_PBEsol's_shift_eV": {"initial_state": -0.1, "final_state": 0.06}}, {"atom": "Al223", "place": "6.6 Å into the amorphous Al₂O₃ from interface 2", "bonds_angstrom": {"O139": 1.806, "O143": 1.833, "O219": 1.867, "O190": 1.87, "O209": 1.956}, "iao_charge": 1.33, "Al 2p shift, eV": {"HSE06": 0.4, "r²SCAN": 0.39, "PBEsol": 0.36}, "parts_of_PBEsol's_shift_eV": {"initial_state": 0.35, "final_state": 0.01}}, {"atom": "Al191", "place": "6.4 Å into the amorphous Al₂O₃ from interface 2", "bonds_angstrom": {"O239": 1.824, "O156": 1.848, "O160": 1.905, "O209": 1.915, "O158": 1.934}, "iao_charge": 1.33, "Al 2p shift, eV": {"HSE06": 0.92, "r²SCAN": 0.89, "PBEsol": 0.84}, "parts_of_PBEsol's_shift_eV": {"initial_state": 0.84, "final_state": 0.0}}, {"atom": "Al203", "place": "5.5 Å into the amorphous Al₂O₃ from interface 2", "bonds_angstrom": {"O164": 1.747, "O151": 1.769, "O169": 1.821, "O214": 1.905, "O153": 1.956}, "iao_charge": 1.27, "Al 2p shift, eV": {"HSE06": -0.5, "r²SCAN": -0.48, "PBEsol": -0.5}, "parts_of_PBEsol's_shift_eV": {"initial_state": -0.43, "final_state": -0.07}}, {"atom": "Al205", "place": "4.3 Å into the amorphous Al₂O₃ from interface 2", "bonds_angstrom": {"O129": 1.78, "O187": 1.847, "O225": 1.897, "O202": 1.912, "O130": 1.955, "O186": 2.252}, "iao_charge": 1.3, "Al 2p shift, eV": {"HSE06": -0.21, "r²SCAN": -0.2, "PBEsol": -0.22}, "parts_of_PBEsol's_shift_eV": {"initial_state": -0.16, "final_state": -0.06}}, {"atom": "Al148", "place": "1.8 Å into the amorphous Al₂O₃ from interface 2", "bonds_angstrom": {"O128": 1.838, "O228": 1.895, "O125": 1.895, "O126": 1.946, "O232": 2.054}, "iao_charge": 1.35, "Al 2p shift, eV": {"HSE06": 0.58, "r²SCAN": 0.54, "PBEsol": 0.5}, "parts_of_PBEsol's_shift_eV": {"initial_state": 0.83, "final_state": -0.33}}], "agreement_of_the_functionals_on_those_shifts": {"margin": 0.1, "all methods": {"on_each_atom's_sign": {"agree": 7, "disagree": 0, "too_close_to_tell": 2}, "on_each_pair's_order": {"agree": 34, "disagree": 0, "too_close_to_tell": 2}}, "r²SCAN against HSE06": {"on_each_atom's_sign": {"agree": 7, "disagree": 0, "too_close_to_tell": 2}, "on_each_pair's_order": {"agree": 34, "disagree": 0, "too_close_to_tell": 2}, "mean_difference": -0.00778, "mean_absolute_difference_as_percent_of_the_mean_size": 4.1, "mean_absolute_difference_in_changes_between_atoms_as_percent_of_their_mean_size": 3.7}, "PBEsol against HSE06": {"on_each_atom's_sign": {"agree": 7, "disagree": 0, "too_close_to_tell": 2}, "on_each_pair's_order": {"agree": 34, "disagree": 0, "too_close_to_tell": 2}, "mean_difference": -0.0222, "mean_absolute_difference_as_percent_of_the_mean_size": 6.2, "mean_absolute_difference_in_changes_between_atoms_as_percent_of_their_mean_size": 5.9}}, "PBEsol's initial-state shifts of all the Al atoms, with no hole": [{"layer": "amorphous Al₂O₃", "bonded_to": "four O", "atoms": 23, "mean_eV": -0.17, "range_eV": [-1.36, 0.47]}, {"layer": "amorphous Al₂O₃", "bonded_to": "five O", "atoms": 26, "mean_eV": 0.07, "range_eV": [-0.87, 0.94]}, {"layer": "amorphous Al₂O₃", "bonded_to": "six O", "atoms": 7, "mean_eV": -0.05, "range_eV": [-0.67, 0.5]}], "median minutes for one hole on 32 CPUs, with each functional starting from the last one's orbitals": {"PBEsol": 5.8, "r²SCAN": 7.8, "HSE06": 51.2}, "run_times": ["single points of the ground state in VASP, in PBEsol, then r²SCAN, then HSE06 (257 atoms): 5,069 s on 32 vCPUs (AMD EPYC).", "single points with a core hole in VASP, in PBEsol, then r²SCAN, then HSE06, 9 runs (257 atoms): 2,255 to 4,639 s each on 32 vCPUs (AMD EPYC, Intel Xeon)."]}